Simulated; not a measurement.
{"formula": "Ru2FeSn", "space_group": "Fm-3m", "property": "surface energy and work function", "of": {"face": "(1 0 0)", "termination": "half a plane of Ru, with FeSn at 1.55 Å beneath it as cut"}, "method": {"name": "r²SCAN on a slab", "program": "dft", "known_error": "In our r²SCAN tests on four faces of Fe and Ni, work functions were 0.25 to 1.0 eV too low, and Fe's mean surface energy matched measurement; other magnets' are untested."}, "notes": ["The slab was started in the crystal's magnetic order, and no other was tried at the face.", "The surface stress is rough: in our test on one face of a metal, it went from 0.8 to 1.9 N/m with the mesh and the thickness.", "The moments are sizes, for each element's outermost atoms, however deep those lie. Each is within a sphere whose radius is about 0.4 of its atom's shortest bond, so a change in that bond at the face changes the value by that alone.", "The cut leaves half of one plane on each side, and a face that ends in a whole plane can have very different values.", "The cut breaks 20.9 Ru–Fe (2.68 Å), 20.9 Ru–Ru (3.09 Å), 20.9 Ru–Sn (2.68 Å) and 10.5 Fe–Sn (3.09 Å) bonds per nm², for the two new faces together.", "The slab is bare and stoichiometric. A learned potential (PET-OMat) chose its cut and starting positions, from which r²SCAN relaxed it. A reconstruction may have been missed, and no other thickness was tried.", "The values leave out spin–orbit coupling.", "The remaining notes are on the crystal's structure and ground state.", "r²SCAN can give a metal moments that are too large, or that the real one lacks, and can choose the wrong order."], "structure": {"cell": {"a": 6.184}, "sites": [["Ru", "8c", 0.25, 0.25, 0.25], ["Fe", "4a", 0, 0, 0], ["Sn", "4b", 0.5, 0.5, 0.5]], "relaxed_in": "r²SCAN", "starting_structure": "a measured one from the Crystallography Open Database", "slab": {"atoms": 32, "thickness_A": 12.4, "surface_cell": {"a": 4.37, "b": 8.75, "gamma": 90.0}}}, "values": {"surface_energy_J_per_m2": 2.51, "work_function_eV": 4.18, "tensile_surface_stress_averaged_over_directions_N_per_m": 1.1, "outer_atoms_move_out_from_slab_middle_A": {"Ru": {"least": -0.19, "greatest": -0.09}}, "moment_within_spheres_of_topmost_atoms_μB": {"Ru": 1.0, "Fe": 3.28}, "their_moment_within_spheres_in_the_crystal_μB": {"Ru": 0.56, "Fe": 3.35}}, "ground_state": {"method": "r²SCAN", "program": "dft", "energy_above_hull_meV_per_atom": 0, "magnetic_order": "ferromagnetic"}, "notes_on_the_results": {"notes": ["Another cut of this face gives 2.58 J/m², as the mean of its two sides."]}, "run_times": {"this_property": ["The learned potential PET-OMat, first guess at the structure, which DFT may not use (4 atoms): 10 s on 4 vCPUs (AMD EPYC).", "The learned potential PET-OMat, screening and relaxations of candidate slabs, 3 runs (at most 96 atoms): from 19 s (1 face) to 75 s (8 faces) on 16 vCPUs (AMD EPYC), summing to 1.9 min.", "r²SCAN relaxation in a fixed cell, 6 runs (spin-polarised, cell with vacuum): from 21 s (12 atoms, 81 k-points, 5 steps) to 2.0 min (32 atoms, 45 k-points, 6 steps) on 16 vCPUs (AMD EPYC), summing to 6.4 min.", "r²SCAN single point, 8 runs (spin-polarised): from 19 s (12 atoms, 169 k-points, cell with vacuum) to 2.4 min (24 atoms, 104 k-points, cell with vacuum) on 16 vCPUs (AMD EPYC), summing to 9.9 min.", "r²SCAN single point, 3 runs (4 atoms, spin-polarised): from 72 s (3,211 k-points) to 2.5 min (3,510 k-points) on 4 vCPUs (AMD EPYC), summing to 5.0 min.", "Together these used 5.2 vCPU-hours.", "These runs were for 6 cuts of its faces together."]}}